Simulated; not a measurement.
{"formula": "BaRuO3", "space_group": "R-3m", "property": "relaxed structure and ground state", "method": {"name": "LDA", "program": "dft", "in_general": "The crystal is relaxed with density functional theory in a plane-wave PAW code, using LDA, the local density approximation, with spin. DFT starts from a learned potential's guess (PET-MAD or PET-OMat) where that lies near the starting structure, and from the starting structure too where the guess goes far. A few collinear magnetic orders are tried wherever a moment survives, and the relaxation keeps the starting symmetry unless such an order lowers it. All this is at 0 K, for perfectly ordered crystals, without zero-point energy, spin–orbit coupling, a Hubbard U or long-range dispersion forces.", "caveats": ["Its PAW files were made for PBE, and in tests two programs' LDA formation energies typically differed by 0.01 eV per atom, and by 0.02 in oxides."]}, "values": {"volume_Å3_per_atom": 12.99, "density_g_per_cm3": 7.32, "formation_energy_eV_per_atom": -2.171, "band_gap_eV": 0.0, "magnetic_order": "none"}, "structure": {"cell": {"a": 5.63, "c": 21.304}, "sites": [["Ba", "3a", 0, 0, 0], ["Ba", "6c", 0, 0, 0.2177], ["Ru", "3b", 0, 0, 0.5], ["Ru", "6c", 0, 0, 0.3827], ["O", "9e", 0.5, 0, 0], ["O", "18h", 0.1574, 0.8426, 0.5588]], "relaxed_in": "LDA", "starting_structure": "a calculated one from the Materials Project", "before_relaxation": {"space_group": "R-3m", "cell": {"a": 5.795, "c": 21.589}, "sites": [["Ba", "3a", 0, 0, 0], ["Ba", "6c", 0, 0, 0.2179], ["Ru", "3b", 0, 0, 0.5], ["Ru", "6c", 0, 0, 0.3831], ["O", "9e", 0.5, 0, 0], ["O", "18h", 0.156, 0.844, 0.5585]]}}, "notes_on_the_results": {"notes": ["Relaxed BaRuO₃: space group R-3m, 15 atoms in the primitive cell, 12.99 Å³ per atom, 7.32 g/cm³", "Neighbours: Ba1 has 12 O (6 at 2.81 and 6 at 2.87 Å) [BaO₁₂ cuboctahedron]. Ba2 has 12 O (6 at 2.82, 3 at 2.90 and 3 at 2.95 Å) [BaO₁₂ anticuboctahedron]. Ru1 has 6 O at 1.98 Å and 2 Ru at 2.50 Å [RuO₆ octahedron, angles 84 to 96°]. Ru2 has 6 O (3 at 1.94 and 3 at 1.98 Å) and 1 Ru at 2.50 Å [RuO₆ octahedron, angles 85 to 93°]. O1 has 2 Ru at 1.94 Å (180° apart) and 4 Ba (2 at 2.81 and 2 at 2.95 Å). O2 has 2 Ru at 1.98 Å (78° apart) and 4 Ba (2 at 2.82, 1 at 2.87 and 1 at 2.90 Å). The shortest Ba–Ru distance is 3.42 Å and Ba–Ba 3.91 Å.", "Formation energy: −2.171 eV per atom, from bcc Ba (space group Im-3m), hcp Ru (space group P6_3/mmc) and O₂ molecules.", "Magnetism: no moments. No lower state came from starting with parallel or opposed spins.", "Band gap (LDA): none, so it is a metal. The density of states at the Fermi level, averaged over about 0.1 eV, is 0.46 per eV per atom."]}, "run_times": {"this_calculation": ["LDA single point, 15 runs: from 5 s (15 atoms, 108 k-points, light settings) to 14 s (30 atoms, 50 k-points, spin-polarised, light settings) on 4 vCPUs (AMD EPYC), summing to 2.5 min.", "LDA single point, 3 runs (30 atoms, spin-polarised, light settings): from 9 s to 13 s (both of those: 64 k-points) on 16 vCPUs, summing to 33 s.", "LDA relaxation (15 atoms, 196 k-points, 5 steps): 8 s on 16 vCPUs (AMD EPYC).", "LDA single point with band energies (15 atoms, 245 k-points, bands at 154 k-points): 6 s on 16 vCPUs (AMD EPYC).", "Together these used 23 vCPU-minutes."]}}